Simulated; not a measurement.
{"formula": "CuSn(BO3)2", "space_group": "P-1", "property": "band gap and magnetic moments under pressure", "method": {"name": "r²SCAN, from cells of slightly less and more volume with the shape and atoms relaxed, at 0 K", "program": "dft", "known_error": "In our tests of r²SCAN on nine mostly stiff crystals without moments, the gap's dE/d ln V was on average 1.0 eV from the measured one and its dE/dP 7 meV per GPa, though a soft crystal's error per GPa can be many times that, and those tests say nothing of a magnet's slopes."}, "notes": ["The slopes leave out spin–orbit coupling, which can change them.", "The remaining notes are on the crystal's structure and ground state.", "r²SCAN can choose the wrong magnetic order, or give one to a crystal that really has none."], "caution": "The crystal's structure or ground state is in some doubt; see the notes after the results.", "values": {"gap_slope_with_pressure_meV_per_GPa": -25.2, "gap_slope_with_log_volume_eV": 3.36, "least_direct_gap_slope_with_log_volume_eV": 3.38, "log_moment_slope_with_log_volume": 0.07, "hydrostatic_bulk_modulus_GPa": 133}, "structure": {"cell": {"a": 4.659, "b": 4.694, "c": 5.507, "alpha": 88.98, "beta": 67.45, "gamma": 62.44}, "sites": [["Cu", "1a", 0, 0, 0], ["Sn", "1g", 0, 0.5, 0.5], ["B", "2i", 0.4774, 0.7758, 0.2542], ["O", "2i", 0.1989, 0.0619, 0.246], ["O", "2i", 0.2225, 0.2277, 0.7488], ["O", "2i", 0.4592, 0.4949, 0.2686]], "relaxed_in": "r²SCAN", "starting_structure": "a calculated one from the Alexandria database"}, "ground_state": {"method": "r²SCAN", "program": "dft", "energy_above_hull_meV_per_atom": 47, "band_gap_eV": 1.36, "band_gap_with_spin_orbit_eV": 1.35, "magnetic_order": "antiferromagnetic"}, "notes_on_the_results": {"notes": ["With 2% less and more volume (steps of 0.02 in ln V), and the shape and atoms relaxed, in the same magnetic order, the pressure changes by +2.87 and −2.46 GPa, which is a bulk modulus of 133 GPa. Each 1% of volume changes a by 0.15%, b by 0.21% and c by 0.32%, and the angles too.", "The r²SCAN gap changes by −70 meV when squeezed and by +64 meV when stretched, so dE/d ln V is 3.36 eV and dE/dP is −25.2 meV per GPa.", "The least direct gap changes by −71 meV when squeezed and by +64 meV when stretched, so its dE/d ln V is 3.38 eV and its dE/dP is −25.4 meV per GPa.", "The integral of the spin density's size, which is 0.11 μB per atom, changes by −0.15% when squeezed and by +0.15% when stretched, so d ln m/d ln V is 0.07.", "The remaining notes are on the crystal's structure and ground state.", "Without a U, the gap in r²SCAN of a compound with moments on an open d shell can be several times too narrow."]}, "run_times": {"this_property": ["r²SCAN relaxation in a fixed cell, 11 runs (20 atoms, 200 k-points, spin-polarised): from 22 s (2 steps) to 41 s (5 steps) on 16 vCPUs (AMD EPYC), summing to 6.0 min.", "r²SCAN single point with band energies, 3 runs (20 atoms, 200 k-points, spin-polarised): from 22 s (bands at 81 k-points) to 32 s (bands at 97 k-points) on 16 vCPUs, summing to 77 s.", "Together these used 1.9 vCPU-hours."]}}